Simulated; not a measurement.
{"formula": "C4H12AlF5N10", "space_group": "Fdd2", "property": "refractive index and optical absorption", "method": {"name": "r²SCAN+rVV10 by independent particles, moved to HSE06's gap, without excitons, local fields, phonons or spin–orbit coupling", "program": "dft", "known_error": "In our tests on 54 crystals with direct gaps over 1.2 eV, it missed the refractive index measured below the gap by 3% on average, while Abbe numbers were about a quarter too high, and absorption near the edge was often only half the measured."}, "notes": ["Local fields would lower the index and the absorption most for light polarised perpendicular to its chains.", "The onsets rest on HSE06's gap, which is too narrow in such halides, and leave out excitons, which lower a real edge and so take back part of that error. In our tests on five, that gap lay from 1.5 eV under the measured edge of absorption to 0.3 above it.", "Coordinates of k are in the reciprocal axes of the conventional cell.", "The remaining notes are on the crystal's structure and ground state.", "The gap in r²SCAN+rVV10 is typically 20 to 30% too narrow, by our tests."], "values": {"refractive_index_at_long_wavelengths": 1.61, "electronic_permittivity": 2.59, "refractive_index_at_589_nm": 1.63, "refractive_index_at_589_nm_by_polarisation": {"along a": 1.67, "along b": 1.71, "along c": 1.52}, "birefringence_at_long_wavelengths": 0.178, "birefringence_at_589_nm": 0.191, "abbe_number": 43, "onset_of_direct_absorption_at_1_per_μm_eV": 5.86, "onset_above_band_gap_eV": 0.13, "onset_of_direct_absorption_at_10_per_μm_eV": 5.86, "direct_absorption_at_589_nm_per_μm": 0, "efficiency_of_an_ideal_solar_cell_0.5_μm_thick_by_direct_absorption_percent": 0.0}, "structure": {"cell": {"a": 20.554, "b": 29.51, "c": 3.637}, "sites": [["Al", "8a", 0, 0, -0.0203], ["C", "16b", 0.0628, 0.1878, 0.7825], ["C", "16b", 0.0971, 0.1246, 0.5306], ["N", "16b", 0.0151, 0.1589, 0.8264], ["N", "16b", 0.0369, 0.1196, 0.6592], ["N", "16b", 0.0611, 0.2323, 0.8793], ["N", "16b", 0.1145, 0.168, 0.6044], ["N", "16b", 0.1174, 0.3436, 0.6128], ["H", "16b", 0.0133, 0.0901, 0.7254], ["H", "16b", 0.0252, 0.2388, 1.0636], ["H", "16b", 0.0701, 0.3489, 0.5383], ["H", "16b", 0.1045, 0.2465, 0.9572], ["H", "16b", 0.0943, 0.4332, 0.746], ["H", "16b", 0.1109, 0.0647, 0.267], ["F", "8a", 0, 0, 0.479], ["F", "16b", 0.0335, 0.4436, 0.4784], ["F", "16b", 0.0806, 0.0226, 0.9764]], "relaxed_in": "r²SCAN+rVV10", "starting_structure": "a measured one from the Crystallography Open Database"}, "ground_state": {"method": "r²SCAN+rVV10", "program": "dft", "energy_above_hull_meV_per_atom": 85, "magnetic_order": "none"}, "notes_on_the_results": {"notes": ["Every transition is moved up by 1.00 eV, which makes the least direct gap 5.86 eV, as in HSE06. The band gap in HSE06 is 5.72 eV, and without phonons nothing is absorbed between the two.", "The transition across r²SCAN+rVV10's least direct gap, at the zone-boundary point k = (0.5, 0.5, 0.5), is allowed: its Kane energy 2|p|²/m is 1.01 eV, as a mean over polarisations (2.7 along a, 0.00 along b and 0.30 along c).", "Some polarisation reaches 1 per μm at 5.86 eV, and at 5.98 eV all of them do, a spread of 0.12 eV. By axis, it is first reached at 5.86 eV along a, 5.98 eV along b and 5.86 eV along c.", "Up to 13 eV, the mean ε₂, smoothed by 0.1 eV, has peaks of 2.8 at 6.3 eV, 3.3 at 7.9 eV and 1.9 at 9.6 eV."]}, "run_times": {"this_property": ["HSE06 single point (64 atoms, 24 k-points): 42 s on 32 vCPUs (AMD EPYC).", "r²SCAN+rVV10 single point with independent-particle optics, 2 runs (64 atoms, 40 k-points): 48 s (1 k-point for the optics, 99 empty bands) and 7.8 min (143 empty bands, k·p interpolation between the k-points) on 16 vCPUs (AMD EPYC).", "Together these used 2.7 vCPU-hours."]}}